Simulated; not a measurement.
{"formula": "AcRhF7", "space_group": "P2_1", "property": "relaxed structure and formation energy", "method": {"name": "r²SCAN", "program": "dft", "known_error": "On oxides and halides in our tests, it missed measured formation enthalpies by 0.07 eV per atom and volumes by 1% on average."}, "notes": ["A learned potential took the relaxation's first steps, and DFT finished it. No distortion of lower symmetry was looked for, except any that an order of spins or orbitals brings, so the crystal may be unstable against one.", "The values with spin–orbit coupling rest on a further run, with no atom moved and the spins started along c. All the others leave it out.", "The hull is built from a list of measured and predicted phases of these elements, in the same method. Most of those were relaxed by a learned potential and then loosely by DFT, which in a few left the potential's cell as it was.", "In our tests the cohesive energies of 22 transition metals missed by 0.4 eV per atom on average, and a compound carries its elements' errors in proportion.", "A label such as F1 counts that element's sites, in the structure's order.", "The formation energy is relative to fcc Rh, fcc Ac and F₂ molecules.", "Our list of phases has no other structure of this formula, so none was compared.", "Actinium has no stable isotope, so this crystal is radioactive.", "Its gap is called direct or indirect in the zone of the magnetic cell, which is twice as large as the crystal's primitive cell and folds its bands.", "The magnetic orders were compared without spin–orbit coupling, which is strong on Rh, and can change which is lowest.", "r²SCAN can choose the wrong magnetic order, or give one to a crystal that really has none."], "caution": "Some of these results are doubtful; see the notes after them.", "structure": {"cell": {"a": 6.766, "b": 5.133, "c": 8.435, "beta": 102.51}, "sites": [["Rh", "2a", 0.1985, 0, 0.2843], ["Ac", "2a", 0.3319, 1.008, 0.8187], ["F", "2a", -0.0215, 0.2135, 0.721], ["F", "2a", 0.0338, 0.7118, 0.732], ["F", "2a", 0.1584, -0.0114, 0.0484], ["F", "2a", 0.2378, 1.0094, 0.5196], ["F", "2a", 0.3736, 0.2879, 0.2852], ["F", "2a", 0.398, 0.5055, 0.9297], ["F", "2a", 0.428, 0.7836, 0.3064]], "relaxed_in": "r²SCAN", "before_relaxation": {"source": "a guess, made by putting other elements into another crystal's structure, and relaxing or resizing it with learned potentials", "space_group": "P2_1", "cell": {"a": 6.486, "b": 5.454, "c": 8.391, "beta": 101.85}, "sites": [["Rh", "2a", 0.1963, 0, 0.2826], ["Ac", "2a", 0.3334, 0.9844, 0.8176], ["F", "2a", 0.0158, 0.2469, 0.7373], ["F", "2a", 0.0263, 0.7296, 0.7143], ["F", "2a", 0.1478, 0.0246, 0.0479], ["F", "2a", 0.2452, 0.9836, 0.5158], ["F", "2a", 0.3989, 0.2605, 0.2987], ["F", "2a", 0.3997, 0.5799, 0.9477], ["F", "2a", 0.4233, 0.7728, 0.278]]}}, "values": {"formation_energy_eV_per_atom": -2.963, "energy_above_hull_meV_per_atom": 0, "cohesive_energy_eV_per_atom": 4.64, "band_gap_eV": 0.53, "gap_is_direct": true, "least_direct_gap_eV": 0.53, "density_g_per_cm3": 5.38, "volume_Å3_per_atom": 15.89, "magnetic_order": "antiferromagnetic", "kind_of_order_is_decided_in_this_method": true, "net_moment_μB_per_formula_unit": 0.0, "formation_energy_with_spin_orbit_eV_per_atom": -2.964, "band_gap_with_spin_orbit_eV": 0.48, "dimensions_of_bonding": 3, "is_polar": true, "nearest_neighbours_Å": {"Rh–F": 1.89, "Ac–F": 2.47}, "neighbours": {"Rh": "6 F (4 at 1.89 and 2 at 1.95 Å) [RhF₆ octahedron, angles 86 to 94°]", "Ac": "9 F at 2.47 to 2.75 Å", "F1, F2, F3, F4, F5 and F7": "1 Rh at 1.89 to 1.95 Å and 1 Ac at 2.47 to 2.60 Å", "F6": "3 Ac (1 at 2.48, 1 at 2.72 and 1 at 2.75 Å)"}, "lowest_mixture_of_other_formulas": [{"formula": "RhF4", "space_group": "Fdd2", "share_of_atoms": 0.556, "formation_energy_eV_per_atom": -1.646, "structure_is_by_analogy": true}, {"formula": "AcF3", "space_group": "P6_3cm", "share_of_atoms": 0.444, "formation_energy_eV_per_atom": -4.577, "structure_is_by_analogy": true}], "energy_above_that_mixture_meV_per_atom": -15}, "notes_on_the_results": {"notes": ["The crystal's relaxation moved far from the starting structure.", "Through its 6 F, Rh shares corners with 6 Ac. Through its 9 F, Ac shares edges with 2 Ac, and corners with 6 Rh and 2 Ac.", "Without a U, the gap in r²SCAN of a compound with moments on an open d shell can be several times too narrow."]}, "run_times": {"relaxation_and_ground_state": ["The learned potential PET-MAD, first guess at the structure, which DFT may not use (18 atoms): 14 s on 4 vCPUs (AMD EPYC).", "r²SCAN single point, 2 runs (18 atoms): 53 s (60 k-points, light settings) and 3.2 min (36 k-points, spin-polarised) on 4 vCPUs (Intel Xeon).", "r²SCAN single point, 17 runs (spin-polarised): from 13 s (18 atoms, 72 k-points, light settings) to 7.5 min (36 atoms, 72 k-points) on 16 vCPUs, summing to 21 min.", "r²SCAN relaxation (18 atoms, 150 k-points, spin-polarised, 25 steps): 32 min on 16 vCPUs (Intel Xeon).", "r²SCAN single point with band energies, 3 runs (36 atoms, spin-polarised): from 4.4 min (24 k-points, bands at 14 k-points) to 14 min (72 k-points, bands at 154 k-points) on 16 vCPUs (Intel Xeon), summing to 31 min.", "r²SCAN+SOC single point with band energies, with its SCF unconverged (36 atoms, 24 k-points, bands at 14 k-points): 53 min on 16 vCPUs (Intel Xeon).", "r²SCAN+SOC single point with band energies (36 atoms, 24 k-points, bands at 14 k-points): 17 min on 16 vCPUs (AMD EPYC).", "Together these used 41 vCPU-hours."]}}